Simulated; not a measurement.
{"what": "the Si 2p XPS line at a defect", "defect": "interstitial H", "place": "1.3 Å into the Si₀.₇₅Ge₀.₂₅ from interface 1, the (001) interface of Si₀.₇₅Ge₀.₂₅ under Si", "stack": "Si₀.₇₅Ge₀.₂₅ on Si(001)", "series": ["XPS lines: interstitial H in a stack of Si₀.₇₅Ge₀.₂₅ on Si(001), by its depth at interface 1, the (001) interface of Si₀.₇₅Ge₀.₂₅ under Si"], "model": "The clean cell has 240 atoms and is 12.2 × 12.2 Å in the plane. It repeats 17 Å of Si₀.₇₅Ge₀.₂₅ and 16 Å of Si, with no vacuum. The cell is a coherent (001) superlattice of 17 Å of Si₀.₇₅Ge₀.₂₅ and 16 Å of Si, with Si's r²SCAN lattice constant in the plane (a = 5.444 Å). The Si₀.₇₅Ge₀.₂₅ is compressed by 0.9%. The alloy is quasi-random, with nearly its mean composition in each plane, and its band edges are those of a small cell that was chosen to match larger random ones'. It was built from the ideal lattices, and r²SCAN relaxed its atoms and, with the alloy ordered, its period.", "method": "XPS binding energies by ΔSCF in VASP 6.6.1, with plane waves to 420 eV and PAW potentials, in the screened hybrid HSE06, the meta-GGA r²SCAN and the GGA PBEsol, each self-consistent. A binding energy is the total energy with one core electron taken from one atom, less the ground state's, with the atoms held. The valence electrons relax about the hole. The hole is spherical and has no spin, and the other core electrons are frozen, so there are no multiplets, spin–orbit splittings, satellites or widths. The structures were relaxed beforehand in our DFT code's HSE06. The runs have the one k-point (¼, ¼, ¼). The electron leaves the cell, and the hole's periodic images are removed by this study's own solution of Komsa and Pasquarello's model, with the layers' calculated optical permittivities. That leaves a lone hole at its nearest interface, with the thick layer on each side going on for ever, and with any layer of under 8.5 Å between them as it is. No layer has free carriers. The defect has the lowest form that a search found near its site, from starts that were built by rule or proposed by learned potentials. It's named as it was built, and its bonds show what it became. Only a few of the added and near atoms have a hole. Most near ones were picked for a bond to an added atom or for the largest change of their potential in our DFT code, so they aren't typical. Each charge has the spin that a search for lower electronic states found in our DFT code, and keeps it with the hole. Of the charges that stayed at the defect, those given are up to three that HSE06 has lowest as the Fermi level crosses the gap of Si₀.₇₅Ge₀.₂₅, with the one at its top, and the neutral one of a bare O vacancy. None under −4 was tried, and those over +4 only for some impurities and added protons. The defect's own images are removed by that model too, with static permittivities, and its cell is lined up with the clean stack at the far atoms. The PAW files are Ge_d_GW, H and Si_GW. VASP's warning from BRMIX comes once, as a charged cell's run starts from neutral atoms' densities, and is harmless there. Where mixing didn't settle, a run went on by direct minimisation, and any error from FEXCP is that first try's.", "known_errors": "Against measurements, this study's HSE06 values (r²SCAN's at metals) were off on average by 0.32 eV (28.4%) in 55 shifts of atoms at interfaces or defects (with the right sign in 50 of the 51 of 0.3 eV or more), 0.33 eV (12.1%) in 16 shifts between layers (with the right sign in 16 of the 16 of 0.3 eV or more) and 0.42 eV (42% of a typical shift of 1 eV) in 38 lines counted from another element's or from a metal's Fermi level. Our marks are 25% with nine right signs in ten for each of the first two groups, and 0.5 eV for the third. By those, the first misses. Without GeO₂'s values, whose miss led us to change Ge's PAW file, the first group was 0.29 eV (26.6%) off, and the first misses. 49 more measured values have no calculated one. A measured peak's assignment to a bonding is itself often inferred, and some were measured on another shell, as Ga's and Ge's 3d. Of the shifts in the first two groups, Si's 36 were 0.20 eV (10.8%) off. As a test of the frozen core, HSE06's shifts between gas molecules were set against all-electron ΔSCF in PySCF: Si 2p was, on average over 5 shifts, 0.26 eV (12%) too large. In r²SCAN, a cell of twice the area moved six shifts in three clean stacks by up to 0.04 eV (4% of a shift of 1 eV), and a 4 × 4 mesh of k-points by up to 0.01. A shift between two layers includes this model's interface dipole. Its error can only be judged from the band offsets, which have the functional's own error too. In our DFT code's HSE06 its barrier for holes from Si₀.₇₅Ge₀.₂₅ into Si, as a mean over its interfaces, is 0.04 eV (21%) over the median of 4 laboratories' measurements. Over this study's defects the size checks average 0.02, 0.03 and 0.07 eV at charges 0, ±1 and ±2 (about 9, 3 and 6% of the initial-state changes), though far-reaching forms have none. At ±3 and ±4, where few have one, the correction for the defect's images averages 0.4 eV (25%). No higher charge has one, so those are the least sure. ", "notes": ["No value is given where the hole pulls an empty level under the filled ones, and draws electrons into it, which sudden photoemission need not do. That is so in HSE06, r²SCAN and PBEsol for Si107 in charge +1 and Si97 in charge +1."], "conventions": "A shift is positive where the binding energy is higher, and counts from a layer's mean line in the clean stack: Si 2p from that of the Si₀.₇₅Ge₀.₂₅. A mean line is that of the layer's regular inner atoms, with their mean initial state and the mean screening of up to three of them. A shift's initial-state part is that of the core's Kohn–Sham level in the ground state, and its final-state part is the rest, which comes from how the hole is screened. Each binding energy is calculated as a difference from the same line in a gas, and put on an absolute scale by the measured Si 2p at 107.3 eV in SiH₄ (as given in Ozaki, arXiv:1607.05544, 2016). A shift uses no measured value. The valence edge of Si₀.₇₅Ge₀.₂₅ is its bulk's, at the layer's middle in the clean stack, in each functional's own bands, and a crystal's includes spin–orbit coupling. Its distance from this cell's last filled level is our DFT code's, with r²SCAN's for PBEsol. A measurement from the Fermi level is higher by that level's height over the edge. An IAO charge is an atom's charge in our DFT code's intrinsic atomic orbitals, in HSE06, without the hole. Atoms keep their numbers in the clean stack. A depth counts from the plane that divides two layers, which an interface's own atoms can lie on either side of. Interface 1 is the (001) interface of Si₀.₇₅Ge₀.₂₅ under Si. Interface 2 is the (001) interface of Si under Si₀.₇₅Ge₀.₂₅. Added atoms follow the last. A change is an atom's binding energy with the defect, less its own in the clean stack. Places in Å count from the defect's centre, with z across the layers. A size check is what a cell of twice the area, relaxed again, would add to a line's initial-state part, going by the potential at that atom in our DFT code's HSE06. The values don't include it.", "mean_lines_of_the_clean_stack": [{"line": "Si 2p", "layer": "Si₀.₇₅Ge₀.₂₅", "inner_atoms": 60, "of_which_a_hole_counts_in_the_mean": 1, "shift_eV": "the zero", "Si 2p binding energy from the valence edge of Si₀.₇₅Ge₀.₂₅, eV": {"HSE06": 99.37, "r²SCAN": 99.5, "PBEsol": 99.82}, "standard_deviation_of_their_initial_state_shifts_in_PBEsol_eV": 0.05, "slope_of_the_layer's_initial_state_shifts_along_z_in_PBEsol_eV_per_nm": 0.0, "part of the line that is screening by the other layers, in the continuum model, eV": 0.0}, {"line": "Si 2p", "layer": "Si", "inner_atoms": 80, "of_which_a_hole_counts_in_the_mean": 1, "shift_eV": {"HSE06": 0.0, "r²SCAN": 0.0, "PBEsol": 0.0}, "Si 2p binding energy from the valence edge of Si₀.₇₅Ge₀.₂₅, eV": {"HSE06": 99.37, "r²SCAN": 99.5, "PBEsol": 99.81}, "standard_deviation_of_their_initial_state_shifts_in_PBEsol_eV": 0.0, "slope_of_the_layer's_initial_state_shifts_along_z_in_PBEsol_eV_per_nm": 0.0, "part of the line that is screening by the other layers, in the continuum model, eV": 0.0}], "the_same_atoms_in_the_clean_stack": [{"atom": "Si107", "place": "2.1 Å into the Si₀.₇₅Ge₀.₂₅ from interface 1", "bonds_angstrom": {"Si95": 2.352, "Si118": 2.358, "Si114": 2.358, "Si97": 2.358}, "iao_charge": 0.0, "Si 2p shift, eV": {"HSE06": 0.0, "r²SCAN": 0.0, "PBEsol": 0.0}, "parts_of_PBEsol's_shift_eV": {"initial_state": -0.03, "final_state": 0.03}}, {"atom": "Si97", "place": "3.4 Å into the Si₀.₇₅Ge₀.₂₅ from interface 1", "bonds_angstrom": {"Si82": 2.344, "Si107": 2.358, "Si102": 2.36, "Si87": 2.363}, "iao_charge": 0.0, "Si 2p shift, eV": {"HSE06": -0.01, "r²SCAN": -0.01, "PBEsol": -0.01}, "parts_of_PBEsol's_shift_eV": {"initial_state": -0.04, "final_state": 0.03}}, {"atom": "Si82", "place": "4.8 Å into the Si₀.₇₅Ge₀.₂₅ from interface 1", "bonds_angstrom": {"Si97": 2.344, "Ge72": 2.383, "Ge93": 2.387, "Ge78": 2.39}, "iao_charge": 0.07, "Si 2p shift, eV": {"HSE06": 0.05, "r²SCAN": 0.06, "PBEsol": 0.06}, "parts_of_PBEsol's_shift_eV": {"initial_state": 0.11, "final_state": -0.05}}], "with_the_defect": [{"charge": "+1", "net_spin_moment_mu_B": 0, "Fermi levels at which our DFT code's HSE06 has it lowest of the charges that stayed at the defect, in eV over the valence edge of Si₀.₇₅Ge₀.₂₅ where that layer comes nearest, in a gap of 0.91 eV": [0.0, 0.51], "place": "2.7 Å into the Si₀.₇₅Ge₀.₂₅ from interface 1", "new_bonds_angstrom": {"Si97–H241": 1.59, "Si107–H241": 1.59}, "broken_bonds_angstrom": {"Si97–Si107": 3.16}, "atoms_with_a_hole": [{"atom": "Si107", "which": "bonded to the added H", "place": "1.8 Å into the Si₀.₇₅Ge₀.₂₅ from interface 1", "bonds_angstrom": {"H241": 1.59, "Si95": 2.332, "Si118": 2.334, "Si114": 2.341}, "iao_charge": 0.22, "size_check_eV": 0.0}, {"atom": "Si97", "which": "bonded to the added H", "place": "3.7 Å into the Si₀.₇₅Ge₀.₂₅ from interface 1", "bonds_angstrom": {"H241": 1.59, "Si82": 2.322, "Si87": 2.341, "Si102": 2.341}, "iao_charge": 0.22, "size_check_eV": 0.0}, {"atom": "Si82", "which": "3.2 Å from the defect's centre", "place": "4.9 Å into the Si₀.₇₅Ge₀.₂₅ from interface 1", "bonds_angstrom": {"Si97": 2.322, "Ge93": 2.387, "Ge72": 2.387, "Ge78": 2.388}, "iao_charge": 0.05, "Si 2p shift, eV": {"HSE06": 0.43, "r²SCAN": 0.42, "PBEsol": 0.37}, "parts_of_PBEsol's_shift_eV": {"initial_state": 0.42, "final_state": -0.05}, "change_eV": {"HSE06": 0.38, "r²SCAN": 0.36, "PBEsol": 0.32}, "parts_of_PBEsol's_change_eV": {"initial_state": 0.31, "final_state": 0.01}, "size_check_eV": 0.0}], "near_atoms_angstrom": {"H241": [0.0, 0.0, 0.0], "Si107": [1.23, 0.58, 0.83], "Si97": [-1.2, -0.27, -1.01], "Si114": [1.58, -1.38, 2.05], "Si102": [-2.81, -0.78, 0.62], "Si87": [-0.32, -2.04, -2.25], "Si95": [2.78, 1.14, -0.82], "Si118": [0.33, 2.37, 2.04], "Si82": [-1.52, 1.7, -2.19], "Si104": [2.1, -3.15, 0.61], "Si117": [-2.11, -2.56, 1.99], "Si94": [0.32, -3.78, -0.79], "Si127": [-0.29, -1.94, 3.36], "Si112": [-3.33, 1.08, 1.98], "Si122": [-1.5, 1.68, 3.35], "Ge84": [3.33, -0.74, -2.2], "Si74": [1.49, -1.38, -3.6]}, "PBEsol's initial-state changes of the near atoms' lines, with no hole, eV": {"Si107 2p": 0.86, "Si97 2p": 0.86, "Si114 2p": 0.31, "Si102 2p": 0.31, "Si87 2p": 0.3, "Si95 2p": 0.32, "Si118 2p": 0.31, "Si82 2p": 0.31, "Si104 2p": 0.25, "Si117 2p": 0.26, "Si94 2p": 0.26, "Si127 2p": 0.26, "Si112 2p": 0.26, "Si122 2p": 0.26, "Ge84 2p": 0.26, "Si74 2p": 0.26}}, {"charge": "−1", "net_spin_moment_mu_B": 0, "Fermi levels at which our DFT code's HSE06 has it lowest of the charges that stayed at the defect, in eV over the valence edge of Si₀.₇₅Ge₀.₂₅ where that layer comes nearest, in a gap of 0.91 eV": [0.51, 0.91], "place": "2.3 Å into the Si₀.₇₅Ge₀.₂₅ from interface 1", "new_bonds_angstrom": {"Si97–H241": 1.69}, "atoms_with_a_hole": [{"atom": "Si107", "which": "2.6 Å from the defect's centre", "place": "2.0 Å into the Si₀.₇₅Ge₀.₂₅ from interface 1", "bonds_angstrom": {"Si97": 2.339, "Si95": 2.339, "Si118": 2.34, "Si114": 2.35}, "iao_charge": -0.01, "Si 2p shift, eV": {"HSE06": -0.53, "r²SCAN": -0.51, "PBEsol": -0.44}, "parts_of_PBEsol's_shift_eV": {"initial_state": -0.43, "final_state": -0.01}, "change_eV": {"HSE06": -0.53, "r²SCAN": -0.51, "PBEsol": -0.43}, "parts_of_PBEsol's_change_eV": {"initial_state": -0.4, "final_state": -0.03}, "size_check_eV": -0.01}, {"atom": "Si97", "which": "bonded to the added H", "place": "3.2 Å into the Si₀.₇₅Ge₀.₂₅ from interface 1", "bonds_angstrom": {"H241": 1.689, "Si107": 2.339, "Si102": 2.34, "Si87": 2.349, "Si82": 2.504}, "iao_charge": 0.08, "Si 2p shift, eV": {"HSE06": -0.43, "r²SCAN": -0.43, "PBEsol": -0.38}, "parts_of_PBEsol's_shift_eV": {"initial_state": -0.42, "final_state": 0.04}, "change_eV": {"HSE06": -0.42, "r²SCAN": -0.41, "PBEsol": -0.37}, "parts_of_PBEsol's_change_eV": {"initial_state": -0.38, "final_state": 0.01}, "size_check_eV": 0.0}, {"atom": "Si82", "which": "4.2 Å from the defect's centre", "place": "4.7 Å into the Si₀.₇₅Ge₀.₂₅ from interface 1", "bonds_angstrom": {"Ge72": 2.398, "Ge93": 2.404, "Ge78": 2.404, "Si97": 2.504}, "iao_charge": -0.04, "Si 2p shift, eV": {"HSE06": -0.61, "r²SCAN": -0.57, "PBEsol": -0.48}, "parts_of_PBEsol's_shift_eV": {"initial_state": -0.33, "final_state": -0.15}, "change_eV": {"HSE06": -0.66, "r²SCAN": -0.63, "PBEsol": -0.54}, "parts_of_PBEsol's_change_eV": {"initial_state": -0.44, "final_state": -0.1}, "size_check_eV": -0.01}], "near_atoms_angstrom": {"H241": [0.0, 0.0, 0.0], "Si97": [-0.45, 1.31, -0.97], "Si94": [0.68, -2.01, -1.21], "Si114": [1.87, 0.42, 1.56], "Si117": [-1.76, -0.78, 1.58], "Si107": [1.32, 2.27, 0.22], "Si102": [-2.44, 1.01, 0.22], "Si87": [0.06, -0.26, -2.64], "Si104": [2.44, -1.4, 0.2], "Ge106": [-1.16, -2.64, 0.19], "Si127": [0.06, -0.19, 2.93], "Si82": [-1.08, 3.24, -2.43], "Si95": [3.08, 2.88, -1.19], "Si92": [-4.21, 0.39, -1.19], "Si112": [-3.0, 2.83, 1.58], "Si118": [0.69, 4.07, 1.58], "Si74": [1.86, 0.36, -4.01]}, "PBEsol's initial-state changes of the near atoms' lines, with no hole, eV": {"Si97 2p": -0.38, "Si94 2p": -0.29, "Si114 2p": -0.28, "Si117 2p": -0.28, "Si107 2p": -0.4, "Si102 2p": -0.39, "Si87 2p": -0.42, "Si104 2p": -0.22, "Ge106 2p": -0.23, "Si127 2p": -0.22, "Si82 2p": -0.44, "Si95 2p": -0.21, "Si92 2p": -0.2, "Si112 2p": -0.21, "Si118 2p": -0.21, "Si74 2p": -0.23}}], "agreement_of_the_functionals_on_the_changes": {"margin": 0.1, "all methods": {"on_each_atom's_sign": {"agree": 4, "disagree": 0}, "on_each_pair's_order": {"agree": 5, "disagree": 0, "too_close_to_tell": 1}}, "r²SCAN against HSE06": {"on_each_atom's_sign": {"agree": 4, "disagree": 0}, "on_each_pair's_order": {"agree": 5, "disagree": 0, "too_close_to_tell": 1}, "mean_difference": 0.01, "mean_absolute_difference_as_percent_of_the_mean_size": 4.0, "mean_absolute_difference_in_changes_between_atoms_as_percent_of_their_mean_size": 5.0}, "PBEsol against HSE06": {"on_each_atom's_sign": {"agree": 4, "disagree": 0}, "on_each_pair's_order": {"agree": 5, "disagree": 0, "too_close_to_tell": 1}, "mean_difference": 0.0525, "mean_absolute_difference_as_percent_of_the_mean_size": 16.6, "mean_absolute_difference_in_changes_between_atoms_as_percent_of_their_mean_size": 18.3}}, "median minutes for one hole on 32 CPUs, with each functional starting from the last one's orbitals": {"PBEsol": 3.8, "r²SCAN": 6.7, "HSE06": 28.4}, "run_times": ["single points of the ground state in VASP, in PBEsol, then r²SCAN, then HSE06, 3 runs (240 to 241 atoms): 2,984 to 3,384 s each on 32 vCPUs (AMD EPYC, Intel Xeon).", "single points with a core hole in VASP, in PBEsol, then r²SCAN, then HSE06, 11 runs (240 to 241 atoms): 1,964 to 3,219 s each on 32 vCPUs (AMD EPYC, Intel Xeon)."]}